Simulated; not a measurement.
{"title": "HF replacing OH on (*Ge)(*GeH)(*Si)Si(OH), on Si₀.₅Ge₀.₅(100), with OH on each dimer's Si and H on its Ge, on alternate sides of the row, at site 2", "sort": "exchange of an end group", "process": "chemical etching, by neutral molecules or atoms in a vacuum, with no ions, light or solvent", "equation": "(*Ge)(*GeH)(*Si)Si(OH) + HF(g) → (*Ge)(*GeH)(*Si)SiF + H₂O(g)", "notation": "A star marks an atom that is bound to the rest of the solid, a dot a dangling bond, and (g) one molecule or atom in the gas.", "surface": "Si₀.₅Ge₀.₅(100), with OH on each dimer's Si and H on its Ge, on alternate sides of the row.", "molecules": ["HF, hydrogen fluoride"], "series": [{"series": "A molecule breaks one of a surface atom's bonds (the proton's relay: none; the surface: Si₀.₅Ge₀.₅(100), with OH on each dimer's Si and H on its Ge, on alternate sides of the row; the site: 2; the bond: to OH; the atom's end groups: (OH); the atom's bonds to the solid: 3)", "what_changes": "the etchant", "here": "HF"}, {"series": "A molecule breaks one of a surface atom's bonds (the etchant: HF; the surface: Si₀.₅Ge₀.₅(100), with OH on each dimer's Si and H on its Ge, on alternate sides of the row; the site: 2; the bond: to OH; the atom's end groups: (OH); the atom's bonds to the solid: 3)", "what_changes": "the proton's relay", "here": "none"}, {"series": "A molecule breaks one of a surface atom's bonds (the etchant: HF; the proton's relay: none; the atom's end groups: (OH); the atom's bonds to the solid: 3; the kind of bond: an end group's)", "what_changes": "the surface and its site", "here": "Si₀.₅Ge₀.₅(100), with OH on each dimer's Si and H on its Ge, on alternate sides of the row; site 2; (*Ge)(*GeH)(*Si)Si(OH); bond to OH"}], "method": {"slab": "The slab was cut from the bulk crystal, with 7 atomic layers and an H-capped back. The lowest 2 layers and their H are held. The best arrangements from annealing with the learned potential PET-MAD-S were at most 0.01 eV lower in DFT. For this record DFT relaxed all but the 32 held atoms of the slab's 84 (Ge₂₈Si₂₈H₂₄O₄), in a periodic cell of 11.07 by 11.07 Å at 90° (1.22 nm²) that is 25 Å high. The cell's sides and the held atoms' places were set beforehand, with our DFT code, another plane-wave PAW code.", "dft": "Plane-wave PAW DFT in VASP 6.6.1, with a cutoff of 500 eV, a 2×2 mesh of k-points shifted from Γ by 0.5 and 0.5 of a step, Gaussian smearing of 0.01 eV and a dipole correction. Each gas is one molecule in a box, at the same cutoff. The PAW datasets are VASP's F_GW_new, Ge_GW, H_GW, O_GW_new and Si, whose projectors are applied in real space on slabs. Structures were converged on r²SCAN+rVV10's own forces, to 0.03 eV/Å unless a doubt says otherwise, by our optimiser, in which a learned potential only chooses the next point. Each energy is then a single point from a fresh start, with its total moment held at a whole number. Where a closed shell on a slab had orbitals that polarise easily, or a narrow gap, a start with opposed moments was tried too, and a triplet if that won, if the gap was narrow or, in r²SCAN+rVV10, if one atom had filled and empty levels close together. A molecule with a small gap was tried at other total moments. Other methods began from r²SCAN+rVV10's moments, and on a slab kept an open shell's total. The lowest state is given, and that search can miss a lower one. The values in HSE06-D3(BJ), rev-vdW-DF2 and RPBE are such single points on r²SCAN+rVV10's structures, and not those methods' own minima or saddles. RPBE has no dispersion term, so can put a state that dispersion binds, as it does a large adsorbed molecule, far too high. Short launches in RPBE start each run, seed its spins, and print the charges of r²SCAN+rVV10's orbitals, which they then hold still. Their energies and forces, of which VASP can warn, aren't used. HSE06's exact exchange is on VASP's coarser grid (PRECFOCK = Fast), which by an estimate puts about 1% of such cases off by 0.02 to 0.05 eV, or over 10% of a small value.", "search": "Paths were searched with the potential PET-MAD (PET-MAD-S 1.6, learned from r²SCAN without spin), with D3(BJ) added. From 1 choice of reacting atoms it relaxed 179 poses with the bonds half made, tried to climb from 26 of them to saddles, and drove the bonds from 16 other starts, and found 42 paths, repeats included. 3 of the lowest paths were then tried in DFT. The record gives one that runs downhill from the gas if there is one, and otherwise the lowest, preferring those without side reactions. Each saddle has a negative curvature in DFT, and was followed down on both sides. A lower path, or another reaction altogether, may exist. Any barrier between the gas and the path's start wasn't searched for in DFT. Beside those counts, a second search from 38 new starts, with another learned potential, offered DFT one further path. The lowest product was also sought by a second search, from new starts.", "clusters": "A value “on a cluster” is the slab's in HSE06-D3(BJ), plus the named method's less HSE06-D3(BJ)'s on H11FGe2OSi2, which is cut from each structure around the reacting atoms, with H on its 8 cut bonds. A gas is its own cluster. Those runs are PySCF's, all-electron and scalar-relativistic (X2C), with density fitting and no counterpoise correction. The functionals are in x2c-TZVPPall with added diffuse functions, and the VV10 and rVV10 terms are evaluated on densities that were converged without them. CCSD(T) is on restricted Hartree–Fock orbitals in x2c-TZVPPall, with a frozen core, and without the empty natural orbitals that MP2 and HSE06 hardly fill. MP2 adds those orbitals and the step to x2c-QZVPPall with diffuse functions, without extrapolating. Whatever the cluster leaves out, such as most of a molecule's binding by dispersion, stays the hybrid's. As a test of the cut, the change from r²SCAN+rVV10 to HSE06-D3(BJ) in the barrier differs by 0.03 eV between cluster and slab, or 2% of that value. In six steps of deposition, ωB97M-V's values on a cluster lay a mean 0.07 eV (6%) from its values on the whole slab in our DFT code, mostly binding more, and 0.19 eV (25%) for one adsorption.", "zero_point_terms": "They are harmonic, from the vibrations of 9 atoms at and around the reacting bonds, with all the others held. DFT's are from central differences of 0.03 Å, which soften the turning of an X–H, so that a free H₂'s or HF's reads up to about 200i cm⁻¹. "}, "known_errors": ["Where 17 saddles from the same search were set against experiments, mostly for small molecules on silicon and metals, r²SCAN+rVV10's energy from the gas was off by 0.38 eV on average (70% of their mean size), and too low in 16. Against seven measured activation energies of eliminations from silanes, halodisilanes and germanes in the gas, r²SCAN+rVV10 with zero-point terms was off by 0.18 eV on average (8%), and missed our mark on the changes between like reactions (0.28 eV off, or about 100% of their mean size). On those molecules ωB97M-V (7%) and CCSD(T) (5%) met our marks. The highest step of one atom's removal didn't predict the measured activation energies of eight whole etches of Si and SiO₂, and missed our mark. Three of those, all by halogens or their atoms, had a stage for which no path to a stable product was found, and the other five were off by 0.8 eV on average (about 80%). These checks, and any counts of repeated searches, are from calculations in our DFT code, another code. The quickest 26 of 28 steps that were searched afresh in both codes had the same sort of outcome, though in one a search found only a part of the path. Their r²SCAN+rVV10 barriers and other energies differed by a mean 0.018 eV (under 2%), and by at most 0.05 eV but for two reaction energies (0.13 and 0.28 eV), whose searches probably found different products. The other 2 weren't compared.", "In a random 44 steps with a whole barrier, a harder search from another seed moved that by a mean 0.04 eV (3%), and lowered no highest saddle by over 0.05 eV, but in two it found only a barrier 0.3 or 0.5 eV (5 or 48%) higher. Of eight with a partial or stray path, it lowered one by 1.05 eV (75% of those barriers' mean). Of 11 with no barrier, it gave a saddle in one. ", "Energies are electronic ones, extrapolated to no smearing, with no zero-point, thermal or entropy terms and no spin–orbit coupling. They hold for this slab and coverage, and the slab's size wasn't varied for this case."], "doubts": ["The alloy is one random arrangement, with each layer half Ge and every dimer Si–Ge, whereas Ge gathers at a real face."], "reacting_bonds": {"mechanism_searched": "The reacting Si atom gains F, and the O atom from which it parts gains H.", "site_and_mechanism": "directly", "bonds_to_form": ["Si49–F85", "O73–H86"], "bonds_to_break": ["F85–H86", "Si49–O73"]}, "outcome": "One saddle was found on the path.", "values": [{"quantity": "barrier", "definition": "The energy of the saddle less that of the path's start.", "eV": {"r²SCAN+rVV10": 1.13, "CCSD(T) on a cluster": 1.3, "HSE06-D3(BJ)": 1.2, "rev-vdW-DF2": 1.05, "RPBE": 1.18, "ωB97M-V on a cluster": 1.17}, "agreement": "The slab's 3 methods with dispersion span 0.15 eV, or 13% of r²SCAN+rVV10's value.", "zero_point_term_to_add_eV": {"r²SCAN+rVV10": -0.03}}, {"quantity": "saddle's energy from the gas", "definition": "The energy of the saddle less that of the reactants apart. It's negative where the saddle lies below the gas's level.", "eV": {"r²SCAN+rVV10": 0.43, "CCSD(T) on a cluster": 0.7, "HSE06-D3(BJ)": 0.56, "rev-vdW-DF2": 0.38, "RPBE": 0.83, "ωB97M-V on a cluster": 0.55}, "agreement": "The slab's 3 methods with dispersion agree on the sign, and span 0.18 eV, or 42% of r²SCAN+rVV10's value. RPBE, without dispersion, has the same sign as r²SCAN+rVV10.", "zero_point_term_to_add_eV": {"r²SCAN+rVV10": 0.05}}, {"quantity": "reverse barrier", "definition": "The energy of the saddle less that of the path's end.", "eV": {"r²SCAN+rVV10": 1.18, "CCSD(T) on a cluster": 1.36, "HSE06-D3(BJ)": 1.2, "rev-vdW-DF2": 1.05, "RPBE": 1.23, "ωB97M-V on a cluster": 1.25}, "agreement": "The slab's 3 methods with dispersion span 0.15 eV, or 13% of r²SCAN+rVV10's value.", "zero_point_term_to_add_eV": {"r²SCAN+rVV10": -0.06}}, {"quantity": "adsorption energy", "definition": "The energy of the path's start less that of the reactants apart. It's negative where the gas binds, before it reacts. Only places near the reacting sites were searched.", "eV": {"r²SCAN+rVV10": -0.7, "CCSD(T) on a cluster": -0.59, "HSE06-D3(BJ)": -0.64, "rev-vdW-DF2": -0.67, "RPBE": -0.35, "ωB97M-V on a cluster": -0.62}, "agreement": "The slab's 3 methods with dispersion agree on the sign, and span 0.06 eV, or 9% of r²SCAN+rVV10's value. RPBE, without dispersion, has the same sign as r²SCAN+rVV10.", "zero_point_term_to_add_eV": {"r²SCAN+rVV10": 0.08}}, {"quantity": "reaction energy", "definition": "The energy of the products apart less that of the reactants apart. It's negative where the step releases energy. The surface after was relaxed from this path's end, and may not be in its lowest form.", "eV": {"r²SCAN+rVV10": -0.4, "CCSD(T) on a cluster": -0.38, "HSE06-D3(BJ)": -0.36, "rev-vdW-DF2": -0.38, "RPBE": -0.45, "ωB97M-V on a cluster": -0.39}, "agreement": "The slab's 3 methods with dispersion agree on the sign, and span 0.04 eV, or 10% of r²SCAN+rVV10's value. RPBE, without dispersion, has the same sign as r²SCAN+rVV10.", "zero_point_term_to_add_eV": {"r²SCAN+rVV10": 0.03}}, {"quantity": "reaction energy before anything leaves", "definition": "The energy of the path's end less that of the reactants apart.", "eV": {"r²SCAN+rVV10": -0.75, "CCSD(T) on a cluster": -0.66, "HSE06-D3(BJ)": -0.64, "rev-vdW-DF2": -0.67, "RPBE": -0.4, "ωB97M-V on a cluster": -0.7}, "agreement": "The slab's 3 methods with dispersion agree on the sign, and span 0.11 eV, or 15% of r²SCAN+rVV10's value. RPBE, without dispersion, has the same sign as r²SCAN+rVV10.", "zero_point_term_to_add_eV": {"r²SCAN+rVV10": 0.11}}, {"quantity": "desorption energy of what leaves", "definition": "The energy of the products apart less that of the path's end. It includes the surface's relaxation afterwards, and no barrier to it was searched for.", "eV": {"r²SCAN+rVV10": 0.35, "CCSD(T) on a cluster": 0.28, "HSE06-D3(BJ)": 0.28, "rev-vdW-DF2": 0.29, "RPBE": -0.05, "ωB97M-V on a cluster": 0.31}, "agreement": "The slab's 3 methods with dispersion agree on the sign, and span 0.07 eV, or 20% of r²SCAN+rVV10's value. RPBE, without dispersion, has the opposite sign to r²SCAN+rVV10.", "zero_point_term_to_add_eV": {"r²SCAN+rVV10": -0.08}}], "rate_constants": {"about": "log₁₀ of rates in s⁻¹ over one saddle at one site, by harmonic transition-state theory. Each takes its method's energies, and r²SCAN+rVV10's quantum vibrations of the atoms that the zero-point terms cover, with those under 50 cm⁻¹ raised to that. The spread is that of the methods with dispersion. It isn't the whole error, since tunnelling, other paths, anharmonic motion and the other atoms' entropy are left out. None is given where a barrier is too low for the theory, or from a molecule that the method binds by under 3kT. They haven't been checked against measurements, and aren't rates of growth or etching.", "tables": [{"of": "From the gas over the saddle. It's for a free site and an ideal gas at 1 Torr, and holds while adsorbed molecules mostly desorb again. None is given where they would mostly fill the site.", "rates": [{"celsius": 25, "log10_per_second": {"r²SCAN+rVV10": null, "CCSD(T) on a cluster": -9.9, "HSE06-D3(BJ)": -7.5, "rev-vdW-DF2": null, "RPBE": -12.1, "ωB97M-V on a cluster": -7.3}}, {"celsius": 250, "log10_per_second": {"r²SCAN+rVV10": -2.0, "CCSD(T) on a cluster": -4.7, "HSE06-D3(BJ)": -3.3, "rev-vdW-DF2": -1.6, "RPBE": -5.9, "ωB97M-V on a cluster": -3.2}, "spread_in_decades": 3.1}, {"celsius": 600, "log10_per_second": {"r²SCAN+rVV10": -0.3, "CCSD(T) on a cluster": -1.9, "HSE06-D3(BJ)": -1.1, "rev-vdW-DF2": 0.0, "RPBE": -2.6, "ωB97M-V on a cluster": -1.0}, "spread_in_decades": 1.9}]}, {"of": "From the path's start over the saddle. The molecule can desorb instead, so this doesn't rank gases by how readily they react.", "rates": [{"celsius": 25, "log10_per_second": {"r²SCAN+rVV10": -6.3, "CCSD(T) on a cluster": -9.1, "HSE06-D3(BJ)": -7.4, "rev-vdW-DF2": -4.9, "RPBE": -7.2, "ωB97M-V on a cluster": -7.0}, "spread_in_decades": 4.2}, {"celsius": 250, "log10_per_second": {"r²SCAN+rVV10": 1.7, "CCSD(T) on a cluster": 0.1, "HSE06-D3(BJ)": 1.0, "rev-vdW-DF2": 2.4, "RPBE": 1.2, "ωB97M-V on a cluster": 1.3}, "spread_in_decades": 2.3}, {"celsius": 600, "log10_per_second": {"r²SCAN+rVV10": 5.9, "CCSD(T) on a cluster": 4.9, "HSE06-D3(BJ)": 5.5, "rev-vdW-DF2": 6.3, "RPBE": 5.6, "ωB97M-V on a cluster": 5.6}, "spread_in_decades": 1.4}]}, {"of": "Backwards from the path's end over the saddle. The molecule can desorb instead, so this doesn't rank gases by how readily they react.", "rates": [{"celsius": 25, "log10_per_second": {"r²SCAN+rVV10": -6.9, "CCSD(T) on a cluster": -10.1, "HSE06-D3(BJ)": -7.3, "rev-vdW-DF2": -4.8, "RPBE": null, "ωB97M-V on a cluster": -8.1}, "spread_in_decades": 5.3}, {"celsius": 250, "log10_per_second": {"r²SCAN+rVV10": 1.0, "CCSD(T) on a cluster": -0.8, "HSE06-D3(BJ)": 0.8, "rev-vdW-DF2": 2.2, "RPBE": null, "ωB97M-V on a cluster": 0.4}, "spread_in_decades": 3.0}, {"celsius": 600, "log10_per_second": {"r²SCAN+rVV10": 5.2, "CCSD(T) on a cluster": null, "HSE06-D3(BJ)": null, "rev-vdW-DF2": null, "RPBE": null, "ωB97M-V on a cluster": 4.8}}]}]}, "notes": ["A separate search over sites and conformers found no product of this equation alone that lies more than 0.05 eV below this path's."], "states": {"about": "All of these are r²SCAN+rVV10's, unless a key names another method. An atom's number is its place in the cell, and a bonded neighbour is any atom within about 1.3 times the sum of the covalent radii, which at a saddle can be a mere contact. Energies count from the surface before the step, with any arriving gas far away. An imaginary wavenumber is from DFT's curvature along a direction that the optimiser's model gave, so its size is roughly a lower limit. Stiff vibrations are the harmonic ones above 1300 cm⁻¹, of the atoms around the reacting bonds alone. A slab's gap and edges are those of the whole thin slab at its k-points, surface states and underside included, so they aren't the material's own. Those points omit Γ, so they can overstate even the slab's gap, and serve only to compare states. Where a molecule has no bound empty level, its LUMO is a state of its box. The dipole is the whole cell's, and is positive where its positive end is on top. Bader's charges are left out where their basins were doubtful, and on a slab with covalent bonds between like atoms, where their signs can mislead. Hirshfeld's are on another scale, and are usually several times smaller. ", "in_order": [{"state": "the surface before the step", "is": "a minimum", "lengths_Å": {"Si49–O73": 1.66}, "stiff_vibrations_per_cm": [2065, 3800], "bonded_neighbours_Å": {"Si49": "O73 1.66, Si42 2.36, Ge41 2.40, Ge52 2.47", "O73": "H74 0.96, Si49 1.66"}, "hirshfeld_charges_e": {"Si49": 0.17, "O73": -0.3}, "gap_eV": {"r²SCAN+rVV10": 1.49, "HSE06-D3(BJ)": 1.89}, "band_edges_from_the_vacuum_eV": {"r²SCAN+rVV10": {"highest_filled": -4.73, "lowest_empty": -3.24}, "HSE06-D3(BJ)": {"highest_filled": -4.99, "lowest_empty": -3.1}}, "dipole_e_Å": 0.22}, {"state": "the arriving gas", "is": "a molecule of HF", "lengths_Å": {"F85–H86": 0.92}, "stiff_vibrations_per_cm": [4055], "bonded_neighbours_Å": {"F85": "H86 0.92", "H86": "F85 0.92"}, "hirshfeld_charges_e": {"F85": -0.22, "H86": 0.22}, "homo_lumo_gap_eV": {"r²SCAN+rVV10": 9.72, "HSE06-D3(BJ)": 10.73}}, {"state": "the path's start", "is": "a minimum", "energy_eV": -0.7, "lengths_Å": {"Si49–F85": 3.62, "O73–H86": 1.6, "F85–H86": 0.96, "Si49–O73": 1.7}, "stiff_vibrations_per_cm": [2064, 3208, 3776], "bonded_neighbours_Å": {"Si49": "O73 1.70, Si42 2.36, Ge41 2.39, Ge52 2.47", "O73": "H74 0.96, Si49 1.70", "F85": "H86 0.96", "H86": "F85 0.96"}, "hirshfeld_charges_e": {"Si49": 0.17, "O73": -0.24, "F85": -0.2, "H86": 0.13}, "gap_eV": {"r²SCAN+rVV10": 1.46, "HSE06-D3(BJ)": 1.86}, "dipole_e_Å": 0.13}, {"state": "the saddle", "is": "a saddle", "energy_eV": 0.43, "lengths_Å": {"Si49–F85": 2.06, "O73–H86": 1.08, "F85–H86": 1.32, "Si49–O73": 1.86}, "angles_deg": {"H86–F85–Si49": 72, "O73–Si49–F85": 69, "F85–H86–O73": 134, "Si49–O73–H86": 85}, "imaginary_wavenumber_per_cm": 445, "stiff_vibrations_per_cm": [1356, 2031, 2209, 3728], "bonded_neighbours_Å": {"Si49": "O73 1.86, F85 2.06, Si42 2.34, Ge41 2.39, Ge52 2.52", "O73": "H74 0.97, H86 1.08, Si49 1.86", "F85": "Si49 2.06", "H86": "O73 1.08"}, "hirshfeld_charges_e": {"Si49": 0.18, "O73": -0.17, "F85": -0.23, "H86": 0.13}, "gap_eV": {"r²SCAN+rVV10": 1.46, "HSE06-D3(BJ)": 1.86}, "dipole_e_Å": 0.39}, {"state": "the path's end", "is": "a minimum", "energy_eV": -0.75, "lengths_Å": {"Si49–F85": 1.62, "O73–H86": 0.96, "F85–H86": 2.62, "Si49–O73": 3.29}, "stiff_vibrations_per_cm": [1606, 2110, 3670, 3835], "bonded_neighbours_Å": {"Si49": "F85 1.62, Si42 2.37, Ge41 2.40, Ge52 2.46", "O73": "H86 0.96, H74 0.97", "F85": "Si49 1.62", "H86": "O73 0.96"}, "hirshfeld_charges_e": {"Si49": 0.19, "O73": -0.28, "F85": -0.2, "H86": 0.14}, "gap_eV": {"r²SCAN+rVV10": 1.5, "HSE06-D3(BJ)": 1.9}, "dipole_e_Å": 0.14}, {"state": "the surface after the step", "is": "a minimum", "lengths_Å": {"Si49–F85": 1.62}, "stiff_vibrations_per_cm": [2077], "bonded_neighbours_Å": {"Si49": "F85 1.62, Si42 2.36, Ge41 2.40, Ge52 2.46", "F85": "Si49 1.62"}, "hirshfeld_charges_e": {"Si49": 0.19, "F85": -0.2}, "gap_eV": {"r²SCAN+rVV10": 1.49, "HSE06-D3(BJ)": 1.89}, "band_edges_from_the_vacuum_eV": {"r²SCAN+rVV10": {"highest_filled": -4.91, "lowest_empty": -3.42}, "HSE06-D3(BJ)": {"highest_filled": -5.17, "lowest_empty": -3.28}}, "dipole_e_Å": 0.09}, {"state": "the leaving gas", "is": "a molecule of H₂O", "lengths_Å": {"O73–H86": 0.96}, "stiff_vibrations_per_cm": [1632, 3779, 3883], "bonded_neighbours_Å": {"O73": "H74 0.96, H86 0.96", "H86": "O73 0.96"}, "hirshfeld_charges_e": {"O73": -0.31, "H86": 0.15}, "homo_lumo_gap_eV": {"r²SCAN+rVV10": 7.2, "HSE06-D3(BJ)": 7.96}}]}, "structures": {"about": "Positions in Å of the reacting groups and the atoms that hold them, with the vacuum along +z. The minima and saddles are r²SCAN+rVV10's. The slab is periodic in its plane, so two bonded atoms may be printed a cell apart.", "the path's start": "Ge41 4.19 4.06 13.93; Si42 6.99 6.85 13.86; Si49 6.02 5.08 15.08; Ge52 7.76 3.33 15.18; O73 5.41 5.54 16.60; H74 5.94 6.15 17.12; F85 2.86 5.57 16.77; H86 3.82 5.58 16.77", "the saddle": "Ge41 4.19 4.05 13.96; Si42 7.01 6.86 13.81; Si49 5.96 5.19 15.08; Ge52 7.71 3.38 15.15; O73 6.01 5.45 16.92; H74 6.87 5.77 17.25; F85 4.58 6.59 15.69; H86 5.29 6.23 16.74", "the path's end": "Ge41 4.21 4.08 13.97; Si42 6.99 6.84 13.88; Si49 6.07 5.07 15.14; Ge52 7.77 3.30 15.21; O73 8.28 5.39 17.55; H74 9.23 5.58 17.64; F85 5.60 5.54 16.61; H86 7.82 6.17 17.85"}, "run_times": ["search for the step's paths with the learned potential PET-MAD and D3(BJ) (86 atoms): 1,355 s on 16 vCPUs (AMD EPYC).", "starts for a second search with the learned potential PET-MAD and D3(BJ) (86 atoms): 281 s on 8 vCPUs (AMD EPYC).", "searches for saddles and their ends with a learned potential, and not DFT (86 atoms): 37 s on one shared H100.", "single points on a second search's paths with the learned potential PET-MAD and D3(BJ) (86 atoms): 61 s on 4 vCPUs (AMD EPYC).", "search for the lowest product with the learned potential PET-MAD and D3(BJ) (86 atoms): 135 s on 16 vCPUs (AMD EPYC).", "first guesses at the step's saddles with the learned potential PET-MAD and D3(BJ) (86 atoms): 245 s on 16 vCPUs (AMD EPYC).", "relaxations with a learned potential, and not DFT (83 atoms): 16 s on one shared H100.", "checks of the proposed structures with the learned potential PET-MAD and D3(BJ) (86 atoms): 17 s on 8 vCPUs (Intel Xeon).", "single points of a molecule or a capped cluster in HSE06-D3(BJ), ωB97M-V, r²SCAN+rVV10, in a triple-zeta basis, in PySCF, 7 runs (2 to 17 atoms): 8 to 121 s each on 8 vCPUs (AMD EPYC, Intel Xeon).", "CCSD(T) of a molecule or a capped cluster in a triple-zeta basis, with MP2 in a quadruple-zeta one, in PySCF, 5 runs (14 to 17 atoms): 187 to 470 s each on 16 vCPUs (AMD EPYC, Intel Xeon).", "CCSD(T) of a molecule or a capped cluster in a triple-zeta basis, with MP2 in a quadruple-zeta one, in PySCF, 2 runs (2 to 3 atoms): 6 to 10 s each on 8 vCPUs (AMD EPYC, Intel Xeon)."]}